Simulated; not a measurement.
{"formula": "Rb2NpPuS4", "space_group": "P2/m", "property": "magnetic ordering temperature, exchange couplings and magnons", "method": {"name": "r²SCAN+rVV10 fit to collinear orders' energies, with a classical Monte Carlo", "program": "The DFT code and UppASD 6.0.2", "known_error": "Our tests had too few crystals with such spins to give its error."}, "notes": ["These values belong to the calculated collinear order, which may well not be the real one, and another order would have others.", "The couplings are from the energies of collinear orders, with the relaxed crystal held. 25 runs were made, in cells of up to 32 atoms. The k-meshes have 24 to 80 points.", "The Curie–Weiss temperature is much rougher than an ordering temperature, and can have the wrong sign where couplings compete.", "The remaining notes are on the crystal's structure and ground state.", "A partly filled 5f shell has several states in r²SCAN, and a calculation can end in one that is up to 0.1 eV per atom above the lowest, with another gap and another ranking of the magnetic orders.", "The ground state's moments on neptunium and plutonium are the spins alone, without the orbital moments that spin–orbit coupling brings. The real moments on neptunium and plutonium, and their order, may be quite different, or they may vanish.", "r²SCAN puts the filled 5f levels of neptunium and plutonium too high and the empty ones too low, so the real gap may be much wider than r²SCAN's.", "The ground state's two gaps alone don't show whether spin–orbit coupling has inverted the bands.", "With spin–orbit coupling a gap in r²SCAN+rVV10 is usually too narrow, unless the bands are inverted, so it needn't be nearer the real one than the gap without.", "r²SCAN+rVV10 can choose the wrong magnetic order, or give one to a crystal that really has none."], "caution": "Some of these results are doubtful; see the notes after them.", "values": {"curie_temperature_K": null}, "structure": {"cell": {"a": 7.187, "b": 4.18, "c": 7.959, "beta": 107.64}, "sites": [["Rb", "1a", 0, 0, 0], ["Rb", "1e", 0.5, 0.5, 0], ["Np", "1f", 0, 0.5, 0.5], ["Pu", "1g", 0.5, 0, 0.5], ["S", "2m", 0.2326, 0, 0.6965], ["S", "2n", 0.2683, 0.5, 0.3042]], "relaxed_in": "r²SCAN+rVV10", "starting_structure": "a calculated one from the Alexandria database"}, "ground_state": {"method": "r²SCAN+rVV10", "program": "dft", "energy_above_hull_meV_per_atom": 0, "magnetic_order": "ferromagnetic", "kind_of_order_is_decided_in_this_method": false}, "notes_on_the_results": {"notes": ["The fit is too poor for any of the figures below to be given as a value. Such a misfit comes from couplings of more than two spins, from orbitals that are filled differently in different orders, or from longer couplings than could be fitted.", "They are fitted to E = −Σ J e·e over pairs of unit vectors, so a positive J favours parallel spins. There are 7 couplings, out to 8.0 Å, which take in those of longer bonds. Of the couplings, 6 are too small to tell from none, and taken as none. The fit has no separate term for 2 bonds within that reach, the shortest at 7.96 Å, so their couplings are either missing or taken in by others. The model lacks a coupling between spins two steps apart along a row of neighbours, at 8.4 Å. The fit misses the energies by 30 meV per spin, where those energies span 160 meV per spin. The spins are Np 4.0 and Pu 5.0 μB, by the orders' net moments. Spin–orbit coupling is left out, and the functional describes the f moments of Np and Pu badly, so what follows may be far from the truth.", "The chief couplings in meV, each with the first atom's number of such neighbours: Np–Np +93.7 (2 at 4.18 Å).", "All of one atom's couplings add up to: Np +187, Pu 0.00 meV.", "In the model this order is stable against every small turn, so no spiral, canting or other order lies lower.", "In a classical Monte Carlo (UppASD) it orders at 14 K, against 725 K in mean field. Its couplings of over a twentieth of the strongest join the spins only into chains. The Monte Carlo's figure then rests on what little holds the order together, and on the shape of the sample that was simulated, so it isn't given as a value. Whether and where the real crystal orders would also depend on quantum fluctuations and on the anisotropy, which is left out. The Curie–Weiss temperature is +283 K for these classical spins.", "Magnons, by UppASD's linear spin-wave theory without anisotropy: their band is 187 meV wide, and some spins twist almost freely, at least in one direction, so no stiffness is given for the long waves.", "With the same couplings, quantum spins that all had one S would have mean-field and Curie–Weiss temperatures (S + 1)/S times as large as these classical ones. But the model's moments differ in size, and if the real spins do too, no such factor holds.", "The remaining notes are on the crystal's structure and ground state.", "The magnetic order is undecided, since the lowest states are too close to rank with confidence."]}, "run_times": {"this_property": ["r²SCAN+rVV10 single point, 2 runs (8 atoms, 80 k-points, spin-polarised): 5.1 to 8.3 min each on 4 vCPUs (Intel Xeon).", "r²SCAN+rVV10 single point, 23 runs (spin-polarised): from 1.7 min (16 atoms, 40 k-points) to 31 min (32 atoms, 24 k-points) on 16 vCPUs, summing to 4.3 h.", "UppASD, classical Heisenberg Monte Carlo temperature scan with the model's ground state and spin waves (2 spins and 1 coupling per cell, supercells of some thousands of spins): 20 s on 16 vCPUs (Intel Xeon).", "Together these used 71 vCPU-hours."]}}